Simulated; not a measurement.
{"formula": "Tl2CoF4", "space_group": "C2/m", "property": "effective masses", "method": {"name": "r²SCAN+U without spin–orbit coupling or phonons, as the bare bands' conductivity masses, averaged over each edge's carriers at 300 K", "program": "The DFT code and BoltzTraP2 26.3.1"}, "notes": ["A carrier's mass is the harmonic mean over directions.", "The distance to the next band is the least at one k-point, among the states within 0.1 eV of the edge.", "Spin–orbit coupling on its heavy atoms can change the masses markedly.", "The moments are held in their order, which a real crystal may have lost at 300 K. Another order, even of nearly the same energy, can halve or double a heavy mass.", "These masses can depend strongly on the U, and with the same U two codes differed by a quarter in one of our tests. Real carriers in such a crystal may hop as small polarons, which are left out.", "The remaining notes are on the crystal's structure and ground state.", "In our tests on five chlorides and bromides, the gap in r²SCAN with a U was up to 1.5 eV too narrow. We have tested no fluoride, whose gap may be several eV too narrow.", "With spin–orbit coupling a gap in r²SCAN+U is usually too narrow, so it needn't be nearer the real one than the gap without.", "r²SCAN+U can choose the wrong magnetic order, or give one to a crystal that really has none.", "With a U, an order of the d orbitals can distort a crystal far more than it really does."], "caution": "Some of these results are doubtful; see the notes after them.", "structure": {"cell": {"a": 5.831, "b": 5.805, "c": 7.331, "beta": 108.98}, "sites": [["Tl", "4i", 0.3555, 0, 0.7005], ["Co", "2a", 0, 0, 0], ["F", "4e", 0.25, 0.25, 0], ["F", "4i", 0.1051, 0, 0.2907]], "relaxed_in": "r²SCAN+U (U = 2.3 eV on Co)", "starting_structure": "a calculated one from the Materials Project"}, "values": {"electron_mass_mₑ": 0.58, "electron_masses_by_direction_mₑ": {"along a": 0.43, "normal to the ab plane": 0.68, "along b": 0.71}, "electron_density_of_states_mass_mₑ": 1.1, "effective_density_of_conduction_states_at_300_K_per_cm3": 3e+19, "distance_to_the_next_conduction_band_of_its_spin_eV": 0.07, "hole_mass_mₑ": 17, "hole_masses_by_direction_mₑ": {"along b": 8.8, "at 22° from [101]": 26, "at 8° from [10−1]": 41}, "hole_density_of_states_mass_mₑ": 9.7, "effective_density_of_valence_states_at_300_K_per_cm3": 7.6e+20, "distance_to_the_next_valence_band_of_its_spin_eV": 0.02}, "ground_state": {"method": "r²SCAN+U", "program": "dft", "energy_above_hull_meV_per_atom": 0, "magnetic_order": "antiferromagnetic"}, "notes_on_the_results": {"notes": ["The magnetic cell is twice as large as the crystal's primitive cell. That folds the bands, so the next band can be the same one, brought from another wavevector.", "The remaining notes are on the crystal's structure and ground state.", "The crystal's relaxation began in space group I4/mmm with 7 atoms in the primitive cell, and didn't keep that symmetry."], "on_the_method": {"known_error": "We have no test on magnets or on bands as narrow as its holes', whose masses depend strongly on the functional and the U, and whose real carriers often hop as small polarons."}}, "run_times": {"this_property": ["r²SCAN+U single point with band energies, 7 runs (14 atoms, 160 k-points, spin-polarised): from 12 s (bands at 1 k-point) to 41 s (bands at 249 k-points) on 16 vCPUs, summing to 3.2 min.", "BoltzTraP2, band interpolation and Boltzmann transport (14 atoms, 8 bands, 468 irreducible k-points): 30 s on 4 vCPUs (Intel Xeon).", "Together these used 53 vCPU-minutes."]}}